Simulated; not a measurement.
{"formula": "Sn3GeSe4", "space_group": "Pmn2_1", "property": "electric field gradients and quadrupole couplings", "method": {"name": "r²SCAN+rVV10", "program": "dft", "known_error": "In our tests on 74 crystals, 83 quadrupole couplings of various elements lay typically 10% from the measured ones, and within 25% four times in five, though small ones can be far off."}, "notes": ["The gradients are for atoms at rest. Vzz is the tensor's principal value of largest size. A coupling is the size of eQVzz/h, for the isotope's tabulated quadrupole moment Q (Stone, IAEA, INDC(NDS)-0833, 2021). A site's number counts its element's sites in the structure's order.", "Spin–orbit coupling is left out, which can move the gradients at and beside Sn. In our tests it moved some heavy elements' by next to nothing, and Bi's in Bi₂Se₃ by over half.", "The remaining notes are on the crystal's structure and ground state.", "The ground state's two gaps alone don't show whether spin–orbit coupling has inverted the bands.", "With spin–orbit coupling a gap in r²SCAN+rVV10 is usually too narrow, unless the bands are inverted, so it needn't be nearer the real one than the gap without."], "caution": "Some of these results are doubtful; see the notes after them.", "values": {"sites": {"Sn1": {"Vzz_1e21_V_per_m2": -1.84, "asymmetry": 0.15}, "Sn2": {"Vzz_1e21_V_per_m2": -1.88, "asymmetry": 0.74}, "Ge": {"Vzz_1e21_V_per_m2": -4.75, "asymmetry": 0.91, "Vzz_axis": "at 48° to its shortest bond (to Se)", "isotope": "73Ge", "quadrupole_coupling_size_MHz": 22.5, "highest_NQR_line_MHz": 3.49}, "Se1": {"Vzz_1e21_V_per_m2": 3.93, "asymmetry": 0.13}, "Se2": {"Vzz_1e21_V_per_m2": 3.87, "asymmetry": 0.02}, "Se3": {"Vzz_1e21_V_per_m2": 1.49, "asymmetry": 0.82}}}, "structure": {"cell": {"a": 11.83, "b": 5.971, "c": 5.974}, "sites": [["Sn", "2a", 0, 0.2412, 0], ["Sn", "4b", 0.2498, 0.7526, 0.0022], ["Ge", "2a", 0, 0.7867, 0.4833], ["Se", "2a", 0, 0.2181, 0.5234], ["Se", "2a", 0, 0.7676, 0.0514], ["Se", "4b", 0.2446, 0.7547, 0.5251]], "relaxed_in": "r²SCAN+rVV10", "starting_structure": "a calculated one from the Alexandria database"}, "ground_state": {"method": "r²SCAN+rVV10", "program": "dft", "energy_above_hull_meV_per_atom": 55, "magnetic_order": "none"}, "notes_on_the_results": {"notes": ["By Löwdin's projections, Ge's p orbital along the axis of Vzz holds 0.71 electrons, and the two across it 0.62 each on average. These counts move charge from anions to cations, so they compare only between sites with like neighbours, and to about 0.03 electron. In our tests an imbalance of under 0.2 electron followed the gradient poorly.", "Where the asymmetry is near 1, Vzz's sign and axis say little.", "The remaining notes are on the crystal's structure and ground state.", "Another structure of this formula, one from OQMD in space group Pm, lies 41 meV per atom below the crystal.", "In r²SCAN+rVV10, a gap as narrow as this crystal's is often half the real one, or less."]}, "run_times": {"this_property": ["r²SCAN+rVV10 single point with electric field gradients (16 atoms, 100 k-points): 17 s on 16 vCPUs (AMD EPYC).", "r²SCAN+rVV10 single point (16 atoms, 100 k-points): 29 s on 16 vCPUs (AMD EPYC).", "Together these used 12 vCPU-minutes."]}}